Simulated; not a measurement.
{"property": "binding of a point defect to a dislocation", "host": "AlN", "host_structure": "wurtzite", "dislocation": "threading mixed (a+c) dislocation", "burgers_vector": "1/3⟨11-23⟩, 5.87 Å long", "line": "[0001]", "glide_plane": "{1-100}", "form": "a bonding that the learned potential proposed, split or spread over 8 Å", "defect": "C in place of Al", "series": ["Substitutes for Al, and its vacancy, at the threading mixed (a+c) dislocation in AlN, by defect", "C in place of Al at the dislocations of AlN, by dislocation"], "definition": "The defect's energy in the perfect crystal less that at its best place found at the core, each over the same cell without it, so that a positive value means attraction. The defect is defined by the atoms added and removed, and may take any shape. The main value has the Fermi level at the middle of each method's own gap, and on each side the charge that HSE06 makes stable there, among those found. The cores' own bands keep their filling.", "cell": "A periodic cell of 672 atoms, 10.0 Å long along the line, has two straight dislocations of opposite sign. Each lies 17 Å from the nearest other, and the cell was strained to cancel its mean stress, except along the line. One dislocation takes the defect.", "method": "Plane-wave PAW DFT in our DFT code, at 0 K, with no vibrations or spin–orbit coupling. Every run has a cutoff of 330 eV (the middle of its fade, and below the program's default for many elements) and Gaussian smearing of 0.01 eV. r²SCAN relaxed the structures, at its own lattice. The values in HSE06 and a dielectric-dependent r²SCAN hybrid (23.6% exact exchange, which is 1/ε∞ in r²SCAN) are single points on those. Each supercell's energy follows our DFT code's search for lower electronic states, magnetic ones included. The reference is a perfect supercell of 672 atoms with the same length along the line. Forces are under 0.02 eV/Å, at the k-point (¼, ¼, ¼). Charged cells have Kumagai and Oba's correction, with r²SCAN's static permittivity (a mean of 8.2), and the two cells are aligned by the potential at the atoms farthest from the cores. A charge counts only where our own test finds its carriers bound to the defect, and not spread through the cell or along a core. A carrier that only a hybrid's own relaxation would trap is missed.", "search": "At the core the learned potential PET-MAD made 65 relaxations, from unlike sites and from random leaps. At each charge of the main search another learned potential relaxed 45 starts. DFT relaxed 19 structures: the lowest of those and some sites picked for their strain or bonding, and at other charges its own lowest. The perfect crystal was searched likewise, with 21 in DFT.", "known_errors": "This kind of calculation missed its small check against measurements. In Si, r²SCAN binds neutral O 44% and neutral B 90% more strongly than measured, and neutral Au 53% more weakly, though measurements average over sites. A weaker check of sites, mostly against images of nitride alloys, passed with 9 of 10: in eight cases in GaN, AlN and diamond (four from one experiment) r²SCAN puts the solute on the observed side of the core, as its size alone would, and in GaN it picks the dislocation that gathers more Al, but not the one that gathers more Mg. Binding energies in other hosts, and the charge levels, are unchecked. In 15 repeats, a cell with 1.8 times the atoms changed r²SCAN's binding by 0.025 eV (3%) on average, and by up to 0.08 eV (20%) for a charged dopant in GaAs. In 5, a longer line changed it by 0.016 eV (1%) on average. In 29 random cases, two searches from different seeds, one twice as wide and neither with exchanges of atoms, gave main values within 0.05 eV in 25. For a vacancy and an interstitial in SiC they differed by 0.6 and 0.7 eV (19 and 66%). In 6 cases the energy at some charge differed by over 0.1 eV, so the other charges and the levels are less sure. On 67 bindings in 14 semiconductors, r²SCAN in VASP differed by 0.024 eV (2%) on average, and at most by 0.18 eV (43%), for Cu in InP. That leaves out five in which VASP ended in another spin state, and those in which it gave no value. In 58 tests of r²SCAN, PBEsol and RPBE on small cells, these settings gave forces within 0.5% of those at 600 eV with the default cores.", "charge": {"at_the_core": 1, "in_the_perfect_crystal": 1}, "binding_energy_eV": {"r²SCAN": 4.46, "HSE06": 4.4, "dielectric-dependent r²SCAN hybrid": 4.69}, "agreement": "All find attraction. They span 0.29 eV, or 6% of their mean size.", "by_charge": {"+1": {"r²SCAN at the core": "3 N at 1.32–1.49 Å, 0.0 μB", "r²SCAN in the perfect crystal": "4 N at 1.57–1.58 Å, 0.0 μB", "binding_eV": {"r²SCAN": 4.46, "HSE06": 4.4}}, "0": {"r²SCAN at the core": "2 N at 1.29–1.34 Å, 1.0 μB", "r²SCAN in the perfect crystal": "3 N at 1.48–1.50 Å, 1.0 μB", "binding_eV": {"r²SCAN": 4.67, "HSE06": 4.52}}, "−1": {"r²SCAN at the core": "2 N at 1.34–1.42 Å, 0.0 μB", "r²SCAN in the perfect crystal": "3 N at 1.58–1.59 Å, 0.0 μB", "binding_eV": {"r²SCAN": 5.25, "HSE06": 5.15}}, "−2": {"r²SCAN at the core": "2 N at 1.33–1.43 Å, 1.0 μB, but not stable while the clean core is neutral, so the core itself may hold these carriers", "r²SCAN in the perfect crystal": "2 N at 1.54 Å, 1.0 μB"}, "−3": {"r²SCAN at the core": "1 N at 1.33 Å, 0.0 μB, but not stable while the clean core is neutral, so the core itself may hold these carriers", "r²SCAN in the perfect crystal": "1 N + 1 Al at 1.30–1.88 Å, 0.0 μB"}}, "charge_levels": {"about": "Transitions between the charges that count, in eV above the perfect crystal's valence edge, so with no shallow, hydrogen-like ones. HSE06 has only the charges that r²SCAN makes stable, or nearly so, in or near its gap, at the core or in the crystal. The core's are given only within the window in which the clean core stays neutral, as judged by the clean array's bands and by opening or forming a bond to trap two carriers, with like trials of one. Here it's narrowed by a deeper trap, which separate runs found by relaxing a guest's charged form without the guest.", "r²SCAN": {"crystal's_gap": 4.91, "in_the_perfect_crystal": {"+1/0": 3.25, "0/−1": 3.44, "−1/−2": 4.46, "−2/−3": 4.5}, "window": [0.9, 3.23], "at_the_core": {"+1/−1": 2.94}, "binding_eV_with_the_Fermi_level_at_the_window's_ends": [4.46, 5.03]}, "HSE06": {"crystal's_gap": 5.59, "in_the_perfect_crystal": {"+1/0": 3.95, "0/−1": 3.99, "−1/−3": 5.12}, "window": [1.35, 3.78], "at_the_core": {"+1/−1": 3.6}, "binding_eV_with_the_Fermi_level_at_the_window's_ends": [4.4, 4.76]}}, "by_place": {"about": "r²SCAN's binding at each unlike place that it relaxed, with the charge +1 there and in the perfect crystal.", "columns": ["x from the core's middle (Å)", "y", "the clean site's volume (% over the crystal's)", "nearest atoms", "binding (eV)"], "rows": [[-0.1, 4.8, 6.3, "3 N at 1.32–1.49 Å", 4.46], [1.0, 5.5, -8.5, "3 N at 1.30–1.43 Å", 3.78], [0.3, -4.4, 15.1, "3 N at 1.35–1.47 Å", 2.3], [7.7, -8.5, -0.1, "4 N at 1.55–1.59 Å", 0.02, "between the dislocations"]]}, "structures_in_r²SCAN": {"about": "Of the main states. Atoms are given in Å from the guest, with z along the line, and at the core y normal to {1-100}. The crystal's nearest neighbours are 1.89 Å apart. A Löwdin charge depends on its basis, and suits only a comparison of the two places.", "clean_core": {"period_ang": 4.98, "in_4.98_ang_of_line": {"rings_of_3_4_5_or_7_atoms": {"4": 2}, "atoms_without_their_four_usual_neighbours": {"Al bonded to 3 N": 2, "N bonded to 3 Al": 2}}, "shortest_and_longest_bonds_ang": {"Al–N": [1.78, 2.21]}, "least_and_greatest_bond_angle_deg": [82, 145]}, "at_the_core": {"ang_from_the_core's_middle": 4.8, "side": "the extra half-plane's (compressed)", "clean_site's_Voronoi_volume_percent_over_the_crystal's": 6.3, "clean_site's_neighbours": {"N": 3}, "electron's_potential_energy_at_the_clean_site_over_the_far_atoms'_eV": -0.55, "nearest_atoms": "3 N at 1.32–1.49 Å", "ang_off_its_site": 0.5, "host_atoms_that_moved_over_0.3_bonds": 0, "Lowdin_charge_e": 0.44, "moment_added_to_the_cell_muB": 0.0, "charge_correction_eV": 0.06, "atoms": ["C 0.00 0.00 0.00", "N 0.07 -0.36 1.26", "N -1.25 0.30 -0.47", "N 1.16 0.31 -0.88", "Al 1.63 0.30 1.91", "Al -1.41 2.13 0.10", "Al 1.57 2.12 -0.36", "Al -1.28 0.25 -2.35", "Al -2.78 -0.63 0.60", "Al -1.29 0.29 2.64", "N 1.59 2.09 1.49", "Al 2.86 -0.66 -0.83", "N 0.02 2.98 -0.77", "N -1.44 2.02 1.96", "N 2.98 -0.60 0.99", "N 1.01 -3.06 0.47", "Al 1.48 0.23 -2.93", "N -0.01 -0.68 -3.27", "Al -0.85 -3.06 1.03"]}, "in_the_perfect_crystal": {"nearest_atoms": "4 N at 1.57–1.58 Å", "ang_off_its_site": 0.02, "host_atoms_that_moved_over_0.3_bonds": 0, "Lowdin_charge_e": 0.46, "moment_added_to_the_cell_muB": 0.0, "charge_correction_eV": 0.06, "atoms": ["C 0.00 0.00 0.00", "N 0.00 0.00 1.57", "N 0.00 1.49 -0.52", "N -1.29 -0.74 -0.52", "N 1.29 -0.74 -0.52", "Al 0.00 1.79 2.40", "Al -1.55 -0.90 2.40", "Al 1.55 -0.90 2.40", "Al 0.00 1.73 -2.50", "Al -1.50 -0.87 -2.50", "Al 1.50 -0.87 -2.50", "Al -1.56 2.63 -0.01", "Al 1.56 2.63 -0.01", "Al -1.49 -2.66 -0.01", "Al -3.05 0.04 -0.01", "Al 1.49 -2.66 -0.01", "Al 3.06 0.04 -0.01", "N 0.00 0.00 -3.16"]}}, "run_times": ["r²SCAN relaxation of the host alone in the dipole's cell, with a search for lower electronic states, in our DFT code (672 atoms): 486 s on 16 vCPUs (AMD EPYC).", "a search of a defect's sites and shapes, with the learned potential PET-MAD, 2 runs (672 atoms): 214 to 285 s each on 16 vCPUs (AMD EPYC).", "r²SCAN relaxation of the defect in the dipole's cell, with a search for lower electronic states, in our DFT code, 19 runs (672 atoms): 23 to 75 s each on one H100.", "relaxations with a learned potential, and not DFT, 10 runs (672 atoms): 6 to 31 s each on one shared H100.", "r²SCAN relaxation of the host after the guest has left, in the dipole's cell, with a search for lower electronic states, in our DFT code, 9 runs (672 atoms): 23 to 34 s each on one H100.", "HSE06 single point of the defect in the dipole's cell, with a search for lower electronic states, in our DFT code, 4 runs (672 atoms): 39 to 42 s each on one H100.", "HSE06 single point of the host alone in the dipole's cell, with a search for lower electronic states, in our DFT code (672 atoms): 36 s on one H200.", "r²SCAN relaxation of carriers that the clean core traps, in the dipole's cell, with a search for lower electronic states, in our DFT code, 10 runs (672 atoms): 602 to 3,922 s each on 16 vCPUs (AMD EPYC, Intel Xeon).", "HSE06 single point of carriers that the clean core traps, in the dipole's cell, with a search for lower electronic states, in our DFT code, 2 runs (672 atoms): 37 to 50 s each on one H200.", "r²SCAN relaxation of the host after the guest has left, in the dipole's cell, with a search for lower electronic states, in our DFT code (672 atoms): 1,086 s on 16 vCPUs (Intel Xeon).", "HSE06 single point of carriers that the clean core traps, in the dipole's cell, with a search for lower electronic states, in our DFT code, 4 runs (672 atoms): 1,436 to 2,015 s each on 32 vCPUs (Intel Xeon).", "dielectric-dependent r²SCAN hybrid single point of the defect in the dipole's cell, with a search for lower electronic states, in our DFT code (672 atoms): 53 s on one H100.", "dielectric-dependent r²SCAN hybrid single point of the host alone in the dipole's cell, with a search for lower electronic states, in our DFT code (672 atoms): 53 s on one H200.", "r²SCAN relaxation of the host alone in the perfect supercell, with a search for lower electronic states, in our DFT code (672 atoms): 371 s on 16 vCPUs (AMD EPYC).", "r²SCAN relaxation of the defect in the perfect supercell, with a search for lower electronic states, in our DFT code, 21 runs (672 atoms): 24 to 90 s each on one H100.", "HSE06 single point of the defect in the perfect supercell, with a search for lower electronic states, in our DFT code, 5 runs (672 atoms): 39 to 65 s each on one H100.", "HSE06 single point of the host alone in the perfect supercell, with a search for lower electronic states, in our DFT code (672 atoms): 45 s on one H200.", "dielectric-dependent r²SCAN hybrid single point of the defect in the perfect supercell, with a search for lower electronic states, in our DFT code (672 atoms): 52 s on one H100.", "dielectric-dependent r²SCAN hybrid single point of the host alone in the perfect supercell, with a search for lower electronic states, in our DFT code (672 atoms): 54 s on one H200."]}